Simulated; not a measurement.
{"formula": "BaGa2Ge2", "space_group": "Cmcm", "property": "band gap", "method": {"name": "HSE06, without phonons or spin–orbit coupling", "program": "dft", "known_error": "In our tests HSE06 closed several narrow gaps, of up to 0.3 eV, and an optical one of 0.75 eV. A zero can also be false where the real crystal has a lower symmetry."}, "caution": "The crystal's structure or ground state is in some doubt; see the notes after the results.", "values": {"band_gap_eV": 0.0}, "structure": {"cell": {"a": 4.389, "b": 10.817, "c": 10.184}, "sites": [["Ba", "4c", 0, 0.0878, 0.25], ["Ga", "8f", 0, 0.3874, 0.0335], ["Ge", "8f", 0, 0.1995, 0.6246]], "relaxed_in": "r²SCAN", "starting_structure": "a calculated one, made by putting other elements into a structure from the Materials Project or the Crystallography Open Database and relaxing it with the learned potential PET-OMat"}, "ground_state": {"method": "r²SCAN", "program": "dft", "energy_above_hull_meV_per_atom": 20, "band_gap_eV": 0.0, "magnetic_order": "none"}, "notes_on_the_results": {"notes": ["The remaining notes are on the crystal's structure and ground state.", "The crystal lies 20 meV per atom above another structure of this formula, one built by analogy with a form of BaAl₂Ge₂, in space group Pnma."]}, "run_times": {"this_property": ["HSE06 single point with band energies (10 atoms, 108 k-points, bands at 3 k-points): 35 s on 16 vCPUs (AMD EPYC)."]}}